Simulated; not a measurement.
{"formula": "K3Sr2Cl7", "space_group": "I4/mmm", "property": "refractive index and optical absorption", "method": {"name": "r²SCAN+rVV10 by independent particles, moved to HSE06's gap, without excitons, local fields, phonons or spin–orbit coupling", "program": "dft", "known_error": "In our tests on 54 crystals with direct gaps over 1.2 eV, it missed the refractive index measured below the gap by 3% on average, while Abbe numbers were about a quarter too high, and absorption near the edge was often only half the measured."}, "notes": ["The onsets rest on HSE06's gap, which is too narrow in such halides, and leave out excitons, which lower a real edge and so take back part of that error. In our tests on five, that gap lay from 1.5 eV under the measured edge of absorption to 0.3 above it.", "The remaining notes are on the crystal's structure and ground state.", "The gap of a halide in r²SCAN+rVV10 is typically 25 to 35% too narrow, by our tests."], "structure": {"cell": {"a": 5.578, "c": 26.781}, "sites": [["K", "2a", 0, 0, 0], ["K", "4e", 0, 0, 0.18], ["Sr", "4e", 0, 0, 0.3944], ["Cl", "2b", 0, 0, 0.5], ["Cl", "4e", 0, 0, 0.2909], ["Cl", "8g", 0, 0.5, 0.0999]], "relaxed_in": "r²SCAN+rVV10", "starting_structure": "a guess, made by putting other elements into a structure that a learned potential had relaxed, and scaling its cell"}, "values": {"refractive_index_at_long_wavelengths": 1.55, "electronic_permittivity": 2.4, "refractive_index_at_589_nm": 1.57, "birefringence_at_long_wavelengths": 0.005, "birefringence_at_589_nm": 0.005, "abbe_number": 44, "onset_of_direct_absorption_at_1_per_μm_eV": 5.88, "onset_above_band_gap_eV": 0.19, "onset_of_direct_absorption_at_10_per_μm_eV": 7.09, "direct_absorption_at_589_nm_per_μm": 0, "efficiency_of_an_ideal_solar_cell_0.5_μm_thick_by_direct_absorption_percent": 0.0}, "ground_state": {"method": "r²SCAN+rVV10", "program": "dft", "energy_above_hull_meV_per_atom": 136, "magnetic_order": "none"}, "notes_on_the_results": {"notes": ["Every transition is moved up by 0.69 eV, which makes the least direct gap 5.78 eV, as in HSE06. The band gap in HSE06 is 5.69 eV, and without phonons nothing is absorbed between the two.", "The transition across r²SCAN+rVV10's least direct gap, at Γ, is allowed: its Kane energy 2|p|²/m is 1.23 eV, as a mean over polarisations (1.8 across c and 0.00 along c). That is summed over the 2 transitions within about 0.03 eV of the lowest.", "Some polarisation reaches 1 per μm at 5.83 eV, and at 6.01 eV all of them do, a spread of 0.19 eV. By axis, it is first reached at 5.83 eV across c and 6.01 eV along c.", "Up to 13 eV, the mean ε₂, smoothed by 0.1 eV, has peaks of 3.5 at 8.6 eV and 3.2 at 10.5 eV."]}, "run_times": {"this_property": ["HSE06 single point with band energies (12 atoms, 25 k-points, bands at 4 k-points): 24 s on 16 vCPUs (Intel Xeon).", "r²SCAN+rVV10 single point with independent-particle optics (12 atoms, 75 k-points, 130 bands, k·p interpolation between the k-points): 1.8 min on 4 vCPUs (Intel Xeon).", "r²SCAN+rVV10 single point with independent-particle optics (12 atoms, 75 k-points, 1 k-point for the optics, 49 empty bands): 29 s on 4 vCPUs (Intel Xeon).", "Together these used 15 vCPU-minutes."]}}